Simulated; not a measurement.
{"formula": "Ca4As2Te", "space_group": "Fd-3m", "property": "large polarons", "method": {"name": "r²SCAN+rVV10, by Fröhlich's model and Feynman's solution of it, from the band masses, the Born charges and the vibrations at Γ, with the response to a field in r²SCAN", "program": "dft", "known_error": "In our tests on six simple semiconductors and halides, the electrons' coupling lay within 20% of the value that follows from measurements in five (listed by Devreese, arXiv:cond-mat/0004497) and was half of it in CuCl (whose measured phonon we took from memory), and holes, edges of d or f bands and compounds of Pb, Bi or Po weren't tested."}, "notes": ["Spin–orbit coupling is left out. Where an edge is made of the levels of As or Te, other than s levels, it can change that carrier's mass severalfold, and the other values change with the mass.", "Masses are in electron masses, at the polar phonons' energy from each band edge, and α is the Fröhlich coupling. The model leaves out short-range forces, which can trap a carrier whatever its α.", "The remaining notes are on the crystal's structure and ground state.", "The gap in r²SCAN+rVV10 is typically 20 to 30% too narrow, by our tests."], "caution": "The crystal's structure or ground state is in some doubt; see the notes after the results.", "values": {"electron_frohlich_coupling": 1.34, "electron_polaron_binding_meV": 36, "electron_polaron_mass_m_e": 0.64, "hole_frohlich_coupling": 2.86, "hole_polaron_binding_meV": 78, "hole_polaron_mass_m_e": 4.7, "mean_longitudinal_polar_phonon_meV": 26}, "structure": {"origin_choice": 2, "cell": {"a": 12.483}, "sites": [["Ca", "32e", 0.2323, 0.2323, 0.2323], ["As", "16c", 0, 0, 0], ["Te", "8b", 0.375, 0.375, 0.375]], "relaxed_in": "r²SCAN+rVV10", "starting_structure": "a calculated one from the Alexandria database"}, "ground_state": {"method": "r²SCAN+rVV10", "program": "dft", "energy_above_hull_meV_per_atom": 107, "magnetic_order": "none"}, "notes_on_the_results": {"notes": ["ε∞ is 5.17 and ε₀ is 8.97, and 1/ε∞ − 1/ε₀, as a mean over directions, is 0.0819. The longitudinal polar modes that screen most lie between 8 and 31 meV. One mean stands for them only roughly.", "Electrons, at Γ: the conductivity mass is 0.50, and α uses ⟨√m⟩² = 0.49. Summed over the polar modes, α is 1.34, and with a mean phonon of 26 meV the length √(ħ/2mω) is 17.1 Å. The polaron is bound by 35.9 meV, and its mass is 0.64.", "Holes, at L: the conductivity mass is 1.8, and α uses ⟨√m⟩² = 2.3. Summed over the polar modes, α is 2.86, and with a mean phonon of 26 meV the length √(ħ/2mω) is 8.0 Å. The polaron is bound by 78.5 meV, and its mass is 4.7. With the band's anisotropy, the coupling adds to the polaron's mass, to first order, as α = 4.09 would in a round band. By direction and band, the masses run from about 1.0 to 150 or more, so one mass stands for them only roughly. The band is no ellipsoid, and by a rough estimate its warping could change the polaron's mass by a tenth to a fifth. At 0.44 Å⁻¹ from this edge the band is still within 0.01 eV of it, so these carriers' values are rough.", "Each band within 0.12 eV of an edge is calculated out to 0.4 Å⁻¹ from it, and interpolated smoothly between the calculated directions. The conductivity mass is from the carriers' mean squared speed in those bands, by Boltzmann's weights. Their kT is set to two fifths of the phonons' energy, so that a parabolic band's current would be carried at that energy.", "For the coupling and the range of masses, a band is taken as a parabola in each direction, which understates α and the polaron's mass where it flattens further out. Where it doesn't reach the phonons' energy, the parabola is fitted where it comes nearest to that, and is rough. In the coupling, a split-off band counts by its Boltzmann factor at 300 K, or is left out if it's over 0.04 eV away and flat in some direction. A polaron's mass is the conductivity mass times the factor that Feynman's whole solution gives for the ellipsoid that best fits its band.", "The remaining notes are on the crystal's structure and ground state.", "The crystal lies 107 meV per atom above another structure of this formula, one from our own calculations in space group I-42d."]}, "run_times": {"this_property": ["r²SCAN+rVV10 finite-difference Γ-point phonons with their ground state (14 atoms, 3×3×3 k-mesh): 51 s on 16 vCPUs (Intel Xeon).", "r²SCAN DFPT permittivity and Born charges with their ground state (14 atoms, 3×3×3 k-mesh, further k-points of its own for the field's response): 16 s on 16 vCPUs (Intel Xeon).", "r²SCAN+rVV10 single point with band energies, 2 runs (14 atoms, 3×3×3 k-mesh): 13 s (bands at 35 k-points) and 15 s (bands at 49 k-points) on 16 vCPUs (Intel Xeon).", "r²SCAN+rVV10 single point with band energies (14 atoms, 3×3×3 k-mesh, bands at 169 k-points): 42 s on 4 vCPUs (Intel Xeon).", "Together these used 28 vCPU-minutes."]}}